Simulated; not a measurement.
{"formula": "LaNiSn", "space_group": "Pnma", "property": "dilute substitutional solute", "of": {"solute": "Cu"}, "method": {"name": "r²SCAN supercell, relaxed in a fixed cell and corrected for its strain", "program": "dft", "known_error": "In pure non-magnetic metals, plain r²SCAN missed 22 measured heats of solution by 0.13 eV on average and up to 0.5, 32 changes of volume by 0.6 Å³ and up to 3.8, with transition metals' the worst, and 18 bindings with a vacancy by 0.07 eV and up to 0.2, and all three heats at saturation were 0.3 to 0.7 eV too high; no compound was checked."}, "notes": ["One atom of Cu took the place of one of Ni or Sn or La in a supercell of 48 atoms that repeats every 10.7 Å, and the atoms were relaxed in the fixed cell. Each of three unlike sites was calculated.", "The values leave out spin–orbit coupling."], "values": {"replaces": "Ni", "heat_of_solution_from_its_element_eV": 0.0, "chemical_potential_of_the_replaced_atom_for_that_heat_from_its_element_eV": -0.09, "heat_of_solution_at_saturation_eV": 0.15, "change_of_volume_Å3_per_solute_atom": 3.6}, "structure": {"cell": {"a": 7.856, "b": 4.747, "c": 7.216}, "sites": [["La", "4c", 0.0355, 0.25, 0.1859], ["Ni", "4c", 0.3293, 0.25, 0.9262], ["Sn", "4c", 0.1782, 0.25, 0.6045]], "relaxed_in": "r²SCAN", "starting_structure": "a calculated one from the Materials Project"}, "ground_state": {"method": "r²SCAN", "program": "dft", "energy_above_hull_meV_per_atom": 3, "magnetic_order": "none"}, "notes_on_the_results": {"notes": ["Its heat of solution on Ni is 0.00 eV, counted from fcc Cu (space group Fm-3m). That is for the growth of the host that favours the solute most, with a chemical potential, counted from the element at 0 K, of −0.09 eV for Ni, in equilibrium with solid LaNi₅ from the Materials Project, solid La₄Sn₃ (structure by analogy) and solid La₄Ni₂Sn₅ (structure by analogy). The heat would be 0.86 eV on Sn and 1.77 eV on La, in the growth that favours each. At saturation the heat on Ni is 0.15 eV, with chemical potentials, counted from the elements at 0 K, of −0.15 eV for Cu and −0.09 eV for Ni, in equilibrium with solid LaNi₅ from the Materials Project, solid La₄Sn₃ (structure by analogy), solid La₄Ni₂Sn₅ (structure by analogy) and solid LaCuSn from the Materials Project. That heat depends on how stable solid La₄Sn₃ and solid La₄Ni₂Sn₅ really are, for which only a predicted structure was used. The higher the heat at saturation, the less dissolves.", "With the Cu on Ni, relaxing moves the nearest atoms: 4 Sn by 0.04 Å outwards on average; 3 La by 0.03 Å outwards on average. The Cu stays on the site, and as nearest neighbours has 4 Sn at 2.65 to 2.79 Å and 3 La at 3.04 to 3.13 Å. By the cell's stress and the host's bulk modulus, each atom of Cu would swell the crystal by 3.6 Å³, or 16% of a mean atom's volume. The Cu has next to no moment.", "On Sn the Cu would change the volume by −6.1 Å³, and has 4 Ni at 2.53 to 3.21 Å and 5 La at 3.01 to 3.18 Å. On La it would change the volume by −12.6 Å³, ends 1.06 Å off the site, and has 3 Ni at 2.50 to 2.73 Å and 3 Sn at 2.64 to 2.80 Å.", "No site between the atoms was calculated. Each cell was relaxed again after the Cu had been pushed 0.3 Å off its place, so that no symmetry could hold it. That gained no more than 0.02 eV. A lower form may still have been missed. Zero-point motion and the entropy of vibrations are left out."]}, "run_times": {"this_property": ["Choice of a supercell: 3 s on 16 vCPUs (AMD EPYC).", "r²SCAN single point, 9 runs: from 19 s (12 atoms, 512 k-points) to 3.7 min (48 atoms, 128 k-points) on 16 vCPUs (AMD EPYC), summing to 15 min.", "r²SCAN relaxation in a fixed cell, 9 runs (48 atoms, 16 k-points): from 33 s (4 steps) to 97 s (5 steps) on 16 vCPUs (AMD EPYC), summing to 10 min.", "Together these used 6.7 vCPU-hours.", "Its runs, timed or not, include those on the perfect crystal, but not any shared ones behind its elements' energies and its competing phases."]}}